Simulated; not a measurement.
{"formula": "MgTaVO6", "space_group": "P4_2nm", "property": "refractive index and optical absorption", "method": {"name": "r²SCAN by independent particles, moved to HSE06's gap, without excitons, local fields, phonons or spin–orbit coupling", "program": "dft", "known_error": "In our tests on 54 crystals with direct gaps over 1.2 eV, it missed the refractive index measured below the gap by 3% on average, while Abbe numbers were about a quarter too high, and absorption near the edge was often only half the measured."}, "notes": ["The onsets share the error of HSE06's gap. In our tests on 25 oxides of early transition metals to which it gave 2 to 4 eV, HSE06 missed the measured gap, mostly an edge of absorption, by 0.4 eV on average, and was usually too wide.", "The remaining notes are on the crystal's structure and ground state.", "The gap in r²SCAN is typically 20 to 30% too narrow, by our tests."], "structure": {"cell": {"a": 4.637, "c": 8.896}, "sites": [["Mg", "2a", 0, 0, 0], ["Ta", "2a", 0, 0, 0.3328], ["V", "2a", 0, 0, 0.6686], ["O", "4c", 0.1866, 0.1866, 0.513], ["O", "4c", 0.1978, 0.1978, 0.8217], ["O", "4c", 0.2109, 0.2109, 0.1792]], "relaxed_in": "r²SCAN", "starting_structure": "a calculated one from the Alexandria database"}, "values": {"refractive_index_at_long_wavelengths": 2.51, "electronic_permittivity": 6.28, "refractive_index_at_589_nm": 2.76, "refractive_index_at_589_nm_by_polarisation": {"across c": 2.75, "along c": 2.78}, "birefringence_at_long_wavelengths": 0.06, "birefringence_at_589_nm": 0.033, "abbe_number": null, "onset_of_direct_absorption_at_1_per_μm_eV": 2.69, "onset_above_band_gap_eV": 0.41, "onset_of_direct_absorption_at_10_per_μm_eV": 2.87, "direct_absorption_at_589_nm_per_μm": 0, "efficiency_of_an_ideal_solar_cell_0.5_μm_thick_by_direct_absorption_percent": 8.9}, "ground_state": {"method": "r²SCAN", "program": "dft", "energy_above_hull_meV_per_atom": 96, "magnetic_order": "none"}, "notes_on_the_results": {"notes": ["Every transition is moved up by 0.94 eV, which makes the least direct gap 2.28 eV, as in HSE06. That is also its band gap.", "The transition across r²SCAN's least direct gap, at Γ, is forbidden or nearly so: its Kane energy 2|p|²/m is under 0.01 eV. The first transition at that point whose mean Kane energy is 1 eV or more lies 1.10 eV higher.", "Direct absorption that is under 1 per μm, but can still matter in a thick piece, begins at the least direct gap of 2.28 eV.", "The polarisations' onsets lie close together: their spread, from where one reaches 1 per μm to where all do, is 0.02 eV.", "Up to 9 eV, the mean ε₂, smoothed by 0.1 eV, has peaks of 11 at 3.8 eV and 7.0 at 7.0 eV.", "The mean index rises by 0.3073 from 656 to 486 nm, for an Abbe number of 5.7, which doesn't count, since the crystal absorbs at or near those wavelengths.", "Sunlight (AM1.5G) offers 9.2 mA/cm² above the band gap of 2.28 eV, of which a film 500 nm thick on a mirror, with no reflection at its front, absorbs 4.9. With only the radiative loss of a perfect absorber with that gap, a film's efficiency would be 8.9%."]}, "run_times": {"this_property": ["HSE06 single point with band energies (18 atoms, 72 k-points, bands at 3 k-points): 26 s on 16 vCPUs (AMD EPYC).", "r²SCAN single point with independent-particle optics (18 atoms, 100 k-points, 50-point k-mesh for the optics, 138 bands, k·p interpolation between the k-points): 61 s on 4 vCPUs (AMD EPYC).", "r²SCAN single point with independent-particle optics (18 atoms, 100 k-points, 1 k-point for the optics, 43 empty bands): 23 s on 4 vCPUs (AMD EPYC).", "Together these used 13 vCPU-minutes."]}}